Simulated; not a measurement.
{"property": "adsorption energy", "adsorbate": "Zr(NMe2)4", "adsorbate_name": "tetrakis(dimethylamido)zirconium", "adsorbate_formula": "C8H24N4Zr", "surface": "Mo(110), with half a layer of O in threefold hollows (2×1)", "series": ["Adsorption of compounds of Zr on Mo(110), with half a layer of O in threefold hollows (2×1), changing the ligands", "Adsorption of the compounds M(NMe2)4 on Mo(110), with half a layer of O in threefold hollows (2×1), changing the central atom M", "Adsorption of Zr(NMe2)4 on metals with adsorbed O, changing the metal, with its usual cover of O", "Adsorption of Zr(NMe2)4 on the metals, nitrides and oxides that meet in selective deposition, changing the surface"], "definition": "The energy of the slab with one adsorbate, less those of the relaxed clean slab and the free adsorbate, so that a negative one means binding. It has no zero-point, thermal or spin–orbit term.", "method": "Plane-wave PAW DFT, with a dipole correction and Gaussian smearing of 0.2 eV, extrapolated to none. r²SCAN+rVV10 relaxed the slabs at a cutoff of 570 eV with a Γ-centred 3×3 mesh. rev-vdW-DF2 and vdW-DF2 each relaxed the lowest structure and its references again, with no search of its own (so a looser form may be lower in it) and with the slab scaled to its own lattice, at 510 eV (570 for vdW-DF2). The free adsorbate is in a box, at Γ with 0.01 eV of smearing, relaxed from a conformer that the learned potential OrbMol chose. The DFT code's cutoffs are the middle of a smooth edge, and its single points have its search for lower electronic states. The slab's runs have no spin.", "slab": "The slab was cut from the bulk crystal, with 4 atomic layers. The lowest 2 are held at the bulk's places. Its cell has 64 Mo and 8 O, and one adsorbate on one side, which is 0.89 per nm².", "search": "The learned potential PET-MAD with D3 and another learned potential proposed poses from 240 starts and 48 further moves. DFT took a few steps in 10 trials, and went on to relax 2. The search was for the whole molecule, and didn't look for its reactions, whose products may lie much lower. Starts were put in contact, so a barrier may lie between the gas and a structure here.", "known_errors": "This sort of face wasn't checked against measurements. On others r²SCAN+rVV10 mostly bound small adsorbates too strongly, with mean errors of 23% for atoms, radicals and CO on bare metals, 31% for other molecules there and 41% on bare conducting compounds. Against the RPA on its own structures, on Cu, Ru, Mo and TiN, r²SCAN+rVV10 bound molecules more strongly by 0.42 eV on average (44%, in 38 cases), and atoms and radicals by 0.45 eV (12%, in 17). rev-vdW-DF2 did so by 21% and 13%. In 70 random cases, two searches that were at least as thorough as this one differed by over 0.05 eV in five (by up to 1.2 eV, or about 50%), and in a sixth only one of them found a minimum with the molecule whole. So a lower structure is missed in a few per cent or more. In 25 cases, 1.3 to 2 times the area moved the energy by 0.02 eV on average (1%), and 0.19 at most. On ten metallic faces two more held layers moved CO's and O's energies by 0.06 eV on average (2%), and by 0.13 at most.", "notes": ["The pattern of O is borrowed from W(110)."], "doubts": ["Some of these results are doubtful; see the notes after them."], "adsorption_energy_eV": {"r²SCAN+rVV10": -3.42, "rev-vdW-DF2": -2.85, "vdW-DF2": -2.19}, "agreement": "The 3 functionals agree on the sign. They span 1.23 eV, or 36% of r²SCAN+rVV10's value.", "in_r²SCAN+rVV10": {"geometry": {"about": "A bond here is a distance within 0.4 Å of the sum of two covalent radii, or 0.3 Å with H.", "binding": "Its Zr is bonded to 2 O of the surface; 1 of its N is bonded to 1 Mo of the surface; 1 of its N is bonded to 2 Mo of the surface.", "bonds_to_the_surface": {"adsorbate Zr (which had bonds to 4 N) to surface O (which had bonds to 3 Mo)": {"ang": [2.21, 2.25], "bond_index_ICOBI": [0.39, 0.35]}, "adsorbate N (which had bonds to 2 C and 1 Zr) to surface Mo (which had 1 O among its neighbours)": {"ang": [2.29, 2.34], "bond_index_ICOBI": [0.42, 0.35]}, "adsorbate N (which had bonds to 2 C and 1 Zr) to surface Mo (which had 2 O among its neighbours)": {"ang": [2.45], "bond_index_ICOBI": [0.21]}}, "height_of_its_lowest_N_over_the_outermost_O_ang": 0.94, "its_most_changed_bonds_free_and_adsorbed_ang": {"Zr–N": [[2.059, 2.515], [2.058, 2.285], [2.058, 2.069], [2.058, 2.067]], "C–N": [[1.448, 1.486], [1.443, 1.479], [1.448, 1.48], [1.443, 1.472]]}, "largest_move_in_the_slab_but_for_H_ang": {"Mo": 0.28}, "shortest_distance_to_its_periodic_images_ang": 2.95}, "parts_of_the_energy_eV": {"straining_the_slab": 0.76, "straining_the_adsorbate": 2.76, "between_its_periodic_images_without_the_slab": -0.03, "joining_the_two_in_those_shapes": -6.9}, "rVV10's_term_within_the_whole_eV": -1.37, "bader_charges_e": {"net_on_the_adsorbate's_atoms": 0.28, "at_its_closest_bonds_before_and_after": {"adsorbate Zr (which had bonds to 4 N)": [2.36, 2.46], "surface O (which had bonds to 3 Mo)": [-1.09, -1.22], "surface Mo (which had 1 O among its neighbours)": [0.37, 0.53], "adsorbate N (which had bonds to 2 C and 1 Zr)": [-1.26, -1.2]}}, "dipole_of_the_free_adsorbate_debye": 0.03, "work_function_clean_and_covered_eV": [5.17, 3.6], "d_band_centre_of_the_clean_site_from_the_fermi_level_eV": {"Mo": -0.37}, "other_relaxed_structures": [{"binding": "It is split into C6H18N3Zr (bonded to the surface's Mo and O) and C2H6N (bonded to the surface's Mo). Within the adsorbate 1 Zr–N bond opened.", "energy_from_the_same_zero_eV": -3.33}], "structure": {"about": "In Å, from the slab's nearest atom, with z along the outward normal.", "cell_ang": [[10.891, 0.0, 0.0], [-3.63, 10.268, 0.0], [0.0, 0.0, 32.0]], "adsorbate": ["Zr 5.10 1.37 1.88", "C 4.95 -1.69 2.75", "N 5.30 -0.32 3.06", "C 6.04 -0.27 4.32", "H 5.84 -2.34 2.74", "H 4.24 -2.09 3.48", "H 4.50 -1.77 1.76", "H 5.43 -0.64 5.16", "H 6.36 0.74 4.56", "H 6.93 -0.91 4.26", "C 7.69 3.12 1.65", "N 7.40 1.84 0.98", "C 8.09 0.79 1.78", "H 8.76 3.35 1.63", "H 7.15 3.94 1.17", "H 7.36 3.09 2.70", "H 7.79 -0.22 1.46", "H 7.85 0.90 2.84", "H 9.18 0.87 1.69", "C 2.24 0.16 1.96", "N 2.87 1.34 1.34", "C 2.21 2.53 1.92", "H 2.46 0.14 3.04", "H 2.61 -0.77 1.52", "H 1.15 0.18 1.84", "H 2.28 2.51 3.01", "H 2.69 3.45 1.57", "H 1.15 2.55 1.64", "C 4.47 2.59 4.70", "N 4.89 2.82 3.33", "C 4.95 4.25 3.08", "H 4.28 1.53 4.89", "H 5.22 2.94 5.43", "H 3.54 3.14 4.92", "H 5.15 4.46 2.03", "H 3.99 4.73 3.32", "H 5.72 4.74 3.68"], "nearest_atoms_of_the_slab": ["O 0.00 0.00 0.00", "O 10.10 2.61 0.05", "O 4.73 2.69 0.15", "O 5.44 0.02 0.10", "Mo 3.10 1.65 -0.92", "Mo 8.58 1.71 -1.04", "Mo 6.07 1.71 -1.07", "Mo 7.71 4.39 -1.21", "O 9.17 5.18 0.00", "O 3.70 5.17 0.01", "O 6.39 -2.54 0.02", "Mo 6.87 -0.92 -1.12", "O 0.93 -2.56 0.02", "Mo 1.44 -0.93 -1.12", "Mo 2.26 4.32 -1.19", "Mo 0.55 1.64 -1.12", "Mo 4.03 -0.81 -1.20", "Mo 5.10 4.24 -1.14", "Mo 9.47 -0.80 -1.20", "Mo 4.98 -3.38 -1.17", "Mo 10.56 4.21 -1.12", "Mo 6.79 6.89 -1.16", "Mo 2.39 -3.47 -1.11"]}}, "as_the_other_functionals_relaxed_it": {"rev-vdW-DF2": {"lattice_longer_by_percent": 0.1, "bond_from_its_Zr_to_O_ang": 2.21}, "vdW-DF2": {"lattice_longer_by_percent": 2.7, "binding": "Its Zr is bonded to 2 O of the surface; 2 of its N are each bonded to 1 Mo of the surface.", "bond_from_its_Zr_to_O_ang": 2.28}}, "orbital_levels_from_the_vacuum_eV": {"about": "An empty level within 1.2 eV of the vacuum is left out.", "r²SCAN+rVV10": {"free_adsorbate": {"highest_filled": -4.71}}}, "notes_on_the_results": {"doubts": ["It counts as whole, but has 1 Zr–N bond stretched by over 18%, and so has gone part of the way to a reaction."]}, "runs_below": "They are those on the slab with its adsorbate, and any that ran out of memory. The references' had like inputs, and are left out with their warnings. The first steps were stopped after six on purpose, which the DFT code can call a failure.", "run_times": ["run in the DFT code that needed more memory, 9 runs: 66 to 341 s each on 8 vCPUs (AMD EPYC, Intel Xeon).", "relaxations with a learned potential, and not DFT (109 atoms): 72 s on one shared H100.", "search for poses with the learned potential PET-MAD-S 1.6.0 and D3 (109 atoms): 1,617 s on 16 vCPUs (AMD EPYC).", "r²SCAN+rVV10 first steps from several poses in the DFT code, 3 runs (109 atoms): 1,165 to 2,834 s each on 16 vCPUs (AMD EPYC, Intel Xeon).", "r²SCAN+rVV10 relaxation, 2 runs (109 atoms): 102 to 820 s each on 16 vCPUs (AMD EPYC).", "r²SCAN+rVV10 single point, 2 runs (109 atoms): 453 to 514 s each on 16 vCPUs (AMD EPYC, Intel Xeon).", "rev-vdW-DF2 relaxation (109 atoms): 523 s on 8 vCPUs (AMD EPYC).", "rev-vdW-DF2 single point (109 atoms): 102 s on 16 vCPUs (Intel Xeon).", "vdW-DF2 relaxation (109 atoms): 584 s on 16 vCPUs (AMD EPYC).", "vdW-DF2 single point (109 atoms): 281 s on 16 vCPUs (Intel Xeon)."]}